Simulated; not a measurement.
{"fragment": "vtms", "formula": "SiC5H12", "abbreviations": {"vtms": "vinyltrimethylsilane, SiC5H12"}, "face": "Cu(111)", "about": "Part of a network of reactions for the thermal atomic layer deposition of Cu on itself. The slab was cut from the crystal at rev-vdW-DF2's lattice (a = 3.608 Å), and is 6.2 Å thick, with its lowest 50% of atoms held. In rev-vdW-DF2's tests of this slab with Cl, CO and an adatom, a finer k-mesh than the energies' moved an energy of adsorption by up to 0.02 eV (1.4%), a wider cell (where the site was the same) by 0.03 eV (2.2%), and more held layers by 0.04 eV (3.0%), where the percentages are of those energies' mean size.", "method": "Plane-wave PAW DFT. rev-vdW-DF2 made the structures and vibrations, from starts that learned potentials proposed, and r²SCAN+rVV10, optB88-vdW and RPBE are single points on those structures. optB88-vdW is close kin to rev-vdW-DF2, so their agreement shows little, and RPBE has no dispersion, so it binds large fragments too weakly. A star marks what is adsorbed. Each fragment is alone in its cell on a clean face, where a film that grows is crowded and rough. Energies are electronic, with no zero-point energy unless they say so. The slab is Cu64, with its lowest 32 atoms held, in a cell of 0.90 nm² by 25 Å, with a dipole correction. Its k-mesh is 2×2 shifted for structures and 4×4 shifted for energies, which are extrapolated from a Gaussian smearing of 0.2 eV. Each energy had a search for lower electronic states. rev-vdW-DF2's also tested for a magnet, and the other methods have spin only where it found one. Free molecules and solids were relaxed in rev-vdW-DF2 too, in cells and meshes of their own, and each method has one cutoff for them and the slab. Atoms count as bonded within 1.22 times the sum of their covalent radii plus 0.1 Å, and hollows of different stacking aren't told apart. Wavenumbers are with the slab held still, so by the reduced mass the stretch of a bond to one of its atoms is too low, by up to about half where that atom is much the lighter.", "search": "The learned potential PET-MAD relaxed 112 starts, which were made by bringing the free molecule down onto the face, so a form that lies behind a barrier isn't among them. It then tried 96 changes to the lowest. Another learned potential relaxed 144 more starts. DFT relaxed 5 of the proposed structures.", "known_errors": ["Against 9 binding energies of H, O and small molecules on Ru, Rh and Ir, derived from measurements, the mean absolute error was 0.33 eV (29% of the mean size) in rev-vdW-DF2, 0.49 (43%) in r²SCAN+rVV10, 0.33 (29%) in optB88-vdW and 0.29 (25%) in RPBE. In rev-vdW-DF2, all of them were too strong. RPBE's error is mostly that of NH₃ and two alkanes, which it binds too weakly or not at all. In rev-vdW-DF2, 7 differences between them of over 0.2 eV (0.61 on average) were 25% off, and 100% had the right sign. So rev-vdW-DF2 missed our pass mark (0.2 eV and 25%, with differences under 50% off and 85% right in sign). Trends between faces are barely tested. No measured case had a halogen, a precursor or a large ligand, or was on Mo or a compound.", "A random 75 early fragments were searched again, about three times as hard and from another seed. In rev-vdW-DF2 that found a state over 0.1 eV lower (3% of a mean formation energy) in 6 of them, by at most 0.8 eV. The larger ones among them had had about 50 to 65 starts on PET-MAD, where later ones have 112."], "adsorption_energy_eV": {"reaction": "vtms(g) → vtms*", "rev-vdW-DF2": -0.59, "r²SCAN+rVV10": -0.9, "optB88-vdW": -0.66, "RPBE": 0.61, "range": "1.51 eV, 219% of their mean size (0.31 eV without RPBE)", "signs": "differ, but only by RPBE's"}, "formation_energy_eV": {"reaction": "5 CH4(g) + SiH4(g) → vtms* + 6 H2(g)", "rev-vdW-DF2": 2.55, "r²SCAN+rVV10": 2.57, "optB88-vdW": 2.42, "RPBE": 4.3, "range": "1.88 eV, 64% of their mean size (0.15 eV without RPBE)", "signs": "agree"}, "desorption": {"about": "Whole, by detailed balance with an ideal gas, assuming that every collision sticks with no barrier, on 15 sites a nm². It may react sooner. The adsorbate's atoms vibrate harmonically on a rigid slab, with imaginary modes and those under 50 cm⁻¹ raised to that, which understates the entropy of what is loosely bound.", "°C": [200, 300, 400], "rev-vdW-DF2_zero_point_change_on_adsorbing_eV": -0.01, "free_energy_of_adsorption_at_10_Pa_eV": {"rev-vdW-DF2": [0.71, 0.98, 1.24], "r²SCAN+rVV10": [0.4, 0.67, 0.93], "optB88-vdW": [0.64, 0.91, 1.17]}, "log10_rate_constant_per_s": {"rev-vdW-DF2": [11.5, 12.5, 13.1], "r²SCAN+rVV10": [8.2, 9.7, 10.8], "optB88-vdW": [10.7, 11.8, 12.6], "range": [3.3, 2.8, 2.3]}, "unbound_at_this_structure_or_too_weakly_bound_for_a_rate_in": ["RPBE"]}, "in_rev-vdW-DF2": {"bonded": "C to 1 Cu (×2)", "bonds_to_the_slab_Å": {"C1–Cu(s)": [2.25], "C4–Cu(s)": [2.21]}, "own_bonds_Å": {"C1–C4": 1.39, "C4–Si6": 1.89, "Si6–C7": 1.89, "Si6–C11": 1.88, "Si6–C15": 1.88}, "bader_charge_e": -0.09, "bader_charges_e": {"C1": -0.15, "C4": -0.73, "Si6": 2.79, "C7": -0.68, "C11": -0.73, "C15": -0.73}, "work_function_eV": {"clean": 5.02, "with_it": 4.13}, "d_band_centre_of_the_bonded_atoms_when_clean_eV": -2.44, "largest_move_of_a_slab_atom_Å": 0.26, "wavenumbers_cm-1": "19 37 42 79 80 110 134 147 164 174 192 207 228 238 335 348 567 625 645 660 673 682 740 742 822 829 833 882 897 1007 1211 1230 1233 1241 1296 1383 1390 1390 1401 1411 1415 1441 2900 2901 2933 2939 2960 2971 2974 3000 3004 3009 3015 3045", "poses_and_their_eV_above_it_on_the_structures_mesh": [["C to 1 Cu (×2)", 0.0], ["C to 1 Cu (×2)", 0.13]], "structure_Å": "C1 0.00 0.00 2.20; H2 -0.93 0.53 2.42; H3 -0.09 -1.10 2.15; C4 1.23 0.61 2.43; H5 2.10 -0.07 2.42; Si6 1.41 2.12 3.54; C7 1.46 1.36 5.27; H8 0.54 0.81 5.49; H9 2.31 0.66 5.37; H10 1.59 2.14 6.03; C11 3.01 3.06 3.27; H12 3.87 2.37 3.17; H13 3.20 3.73 4.12; H14 2.98 3.68 2.36; C15 -0.08 3.25 3.42; H16 -0.15 3.75 2.44; H17 -1.03 2.72 3.59; H18 -0.01 4.05 4.19; Cu(s) 0.83 0.78 0.26"}, "run_times": ["a search for a fragment's poses with the learned potential PET-MAD (82 atoms): 1,053 s on 16 vCPUs (Intel Xeon).", "relaxations with a learned potential, and not DFT (82 atoms): 29 s on one shared H100.", "rev-vdW-DF2 relaxation of a slab, 6 runs (64 to 82 atoms): 33 to 1,100 s each on 16 vCPUs (AMD EPYC, Intel Xeon).", "rev-vdW-DF2 single point on a slab, with a search for lower electronic states, 3 runs (64 to 82 atoms): 22 to 480 s each on 16 vCPUs (AMD EPYC).", "r²SCAN+rVV10 single point on a slab, with a search for lower electronic states, 2 runs (64 to 82 atoms): 210 to 296 s each on 16 vCPUs (AMD EPYC).", "optB88-vdW single point on a slab, with a search for lower electronic states, 2 runs (64 to 82 atoms): 73 to 85 s each on 16 vCPUs (AMD EPYC, Intel Xeon).", "RPBE single point on a slab, with a search for lower electronic states, 2 runs (64 to 82 atoms): 50 to 107 s each on 16 vCPUs (AMD EPYC, Intel Xeon).", "rev-vdW-DF2 force constants of an adsorbate by finite differences in the DFT code, 3 runs (82 atoms): 435 to 876 s each on 16 vCPUs (AMD EPYC, Intel Xeon)."]}